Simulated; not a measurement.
{"formula": "LaRhZn", "space_group": "C2/m", "property": "Bader charges", "method": {"name": "r²SCAN, with Bader's analysis of the density", "program": "our DFT code", "known_error": "In our tests on over 100 crystals, our DFT code's and VASP's mean charges of an element differed by 0.01 e in the median, and by about 0.3 e at most, in perchlorates, where our DFT code's match a calculation with all the electrons."}, "notes": ["A Bader charge is not an oxidation state: in a salt it's usually smaller, and in an alloy it also counts how the atoms share the space.", "Our own script averages the atoms' charges, and gives any maximum of the density on a bond between two like atoms of a non-metal or metalloid to those atoms.", "Electrons between the atoms, as in an electride, count as an atom's unless the density has a maximum there."], "caution": "The crystal's structure or ground state is in some doubt; see the notes after the results.", "values": {"mean_charges_e": {"La": 1.35, "Rh": -1.18, "Zn": -0.17}, "mean_basin_volumes_Å3": {"La": 22.3, "Rh": 23.0, "Zn": 18.0}}, "structure": {"cell": {"a": 10.087, "b": 4.067, "c": 7.332, "beta": 122.7}, "sites": [["La", "4i", 0.0667, 0, 0.3069], ["Rh", "4i", 0.3408, 0, 0.3153], ["Zn", "4i", 0.3079, 0, 0.9301]], "relaxed_in": "r²SCAN", "starting_structure": "a calculated one from the Alexandria database"}, "ground_state": {"method": "r²SCAN", "program": "our DFT code", "energy_above_hull_meV_per_atom": 51, "magnetic_order": "none"}, "notes_on_the_results": {"notes": ["The remaining notes are on the crystal's structure and ground state.", "The crystal lies 51 meV per atom above another structure of this formula, one from the Materials Project in space group Pnma."]}, "run_times": {"this_property": ["Our DFT code, r²SCAN single point with Bader charges (6 atoms, 720 k-points): 52 s on 4 vCPUs (Intel Xeon)."]}}